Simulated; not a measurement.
{"step": "cyclo[CCCH2CH2CCH(O)CH2CH2]* + O* → cyclo[CCCH2CH2CH(O)CCHCH2]* + OH*", "face": "Ir(211)", "about": "Part of a network of reactions for the thermal atomic layer deposition of Ir on itself. The slab was cut from the crystal at rev-vdW-DF2's lattice (a = 3.859 Å), and is 8.5 Å thick, with its lowest 50% of atoms held. It has (111) terraces three atoms wide, between (100) steps. In rev-vdW-DF2's tests of this slab with Cl, CO and an adatom, a finer k-mesh than the energies' moved an energy of adsorption by up to 0.008 eV (0.4%), a wider cell (where the site was the same) by 0.009 eV (0.5%), and more held layers by 0.02 eV (1.2%), where the percentages are of those energies' mean size.", "method": "Plane-wave PAW DFT in our DFT code. rev-vdW-DF2 made the structures and vibrations, from starts that learned potentials proposed, and r²SCAN+rVV10, optB88-vdW and RPBE are single points on those structures. optB88-vdW is close kin to rev-vdW-DF2, so their agreement shows little, and RPBE has no dispersion, so it binds large fragments too weakly. A star marks what is adsorbed. Each fragment is alone in its cell on a clean face, where a film that grows is crowded and rough. Energies are electronic, with no zero-point energy unless they say so. The slab is Ir120, with its lowest 60 atoms held, in a cell of 1.82 nm² by 25 Å, with a dipole correction. Its k-mesh is 2×2 shifted for structures and 2×2 shifted for energies, which are extrapolated from a Gaussian smearing of 0.2 eV. Each energy had a search for lower electronic states. rev-vdW-DF2's also tested for a magnet, and the other methods have spin only where it found one. Wavenumbers are with the slab held still, so by the reduced mass the stretch of a bond to one of its atoms is too low, by up to about half where that atom is much the lighter. Reactants and products are each at their lowest found, and apart, from runs that aren't among those timed here. Atoms count as bonded within 1.22 times the sum of their covalent radii plus 0.1 Å, and hollows of different stacking aren't told apart.", "search": "The learned potential PET-MAD began 18 scans and 40 guesses with the bonds half made, and refined the lowest, which it also tried at 24 other places. Another learned potential climbed from 32 copies of the lowest tops. DFT tried 4 of the lowest paths, and a lower one may exist. Moves between sites and conformers are taken to be faster than the step. One calculator jumped between all these structures, which is the likely cause of any warning on its trajectory's energy.", "known_errors": ["Against 15 barriers of small molecules on Ru, Rh, Ir and NiAl, derived from measurements (three are those of functionals that match molecular beams, one of them RPBE), the mean absolute error was 0.41 eV (46% of the mean size) in rev-vdW-DF2, 0.50 (55%) in r²SCAN+rVV10, 0.35 (39%) in optB88-vdW and 0.16 (18%) in RPBE. On average rev-vdW-DF2 put the 7 from the gas 0.56 eV (77%) too low, the 5 splittings on the surface 0.29 eV (31%) too low and the 3 recombinations 0.28 eV (22%) too high. In rev-vdW-DF2, 29 differences between them of over 0.2 eV (0.87 on average) were 58% off, and 86% had the right sign. So rev-vdW-DF2 missed our pass mark (0.2 eV and 25%, with differences under 50% off and 85% right in sign). RPBE met it. Trends between faces are barely tested. No measured case had a halogen, a precursor or a large ligand, or was on Mo or a silicide.", "A random 162 steps were searched again on PET-MAD alone, about three times as hard and from another seed. In rev-vdW-DF2 its top was over 0.1 eV lower (about 14% of a typical barrier) in 24, and that much higher in 11. Only 10 of the lower ones were converged saddles that lead to the products, and those were at most 0.5 eV lower.", "As a test of the program alone, VASP made r²SCAN+rVV10 single points on the same structures for 1099 steps of smaller fragments without spin. Its barriers differed from our DFT code's by a mean 0.004 eV (0.6% of their mean size), and by at most 0.03."], "outcome": "The top is a saddle that was converged on DFT's forces, with a negative curvature along its mode. DFT relaxations from its two sides gave the structures before and after it. Those could stop at 0.05 eV/Å, so either may be a shelf and no true minimum.", "top_above_the_reactants_eV": {"rev-vdW-DF2": 1.67, "r²SCAN+rVV10": 1.77, "optB88-vdW": 1.76, "RPBE": 1.75, "range": "0.10 eV, 6% of their mean size (0.10 eV without RPBE)"}, "reaction_energy_eV": {"rev-vdW-DF2": -0.31, "r²SCAN+rVV10": -0.33, "optB88-vdW": -0.27, "RPBE": -0.28, "range": "0.06 eV, 20% of their mean size (0.06 eV without RPBE)", "signs": "agree"}, "rates": {"about": "By transition-state theory, at kT/h over the highest in free energy of the top and the two sides, with no tunnelling, diffusion or count of equivalent paths. Where two fragments meet, a constant is per site, and is to be multiplied by both coverages. The adsorbate's atoms vibrate harmonically on a rigid slab, with imaginary modes and those under 50 cm⁻¹ raised to that, which understates the entropy of what is loosely bound.", "°C": [200, 300, 400], "forward": {"rev-vdW-DF2_zero_point_change_to_the_top_eV": -0.14, "rev-vdW-DF2_prefactor_over_the_top_at_300_°C_per_s": "6.9e+12", "log10_rate_constant_per_s": {"rev-vdW-DF2": [-3.5, -0.6, 1.4], "r²SCAN+rVV10": [-4.6, -1.5, 0.6], "optB88-vdW": [-4.4, -1.4, 0.8], "RPBE": [-4.4, -1.3, 0.8], "range": [1.1, 0.9, 0.8], "range_without_RPBE": [1.1, 0.9, 0.8]}}, "backward": {"rev-vdW-DF2_zero_point_change_to_the_top_eV": -0.14, "rev-vdW-DF2_prefactor_over_the_top_at_300_°C_per_s": "4.2e+12", "log10_rate_constant_per_s": {"rev-vdW-DF2": [-7.0, -3.5, -1.1], "r²SCAN+rVV10": [-8.3, -4.6, -2.1], "optB88-vdW": [-7.5, -4.0, -1.5], "RPBE": [-7.5, -4.0, -1.5], "range": [1.3, 1.1, 1.0], "range_without_RPBE": [1.3, 1.1, 1.0]}}}, "in_rev-vdW-DF2": {"apart": {"cyclo[CCCH2CH2CCH(O)CH2CH2]*": "O to 1 Ir; C to 2 Ir (×3)", "O*": "O to 2 Ir", "OH*": "O to 2 Ir", "cyclo[CCCH2CH2CH(O)CCHCH2]*": "O to 1 Ir; C to 2 Ir (×3); C to 1 Ir"}, "along_the_path": {"before": {"eV_against_the_top_on_the_structures_mesh": -1.52, "parting_C5–H6_Å": 1.11, "forming_H6–O19_Å": 3.08, "bonded": "O to 1 Ir; C to 2 Ir (×3); O to 2 Ir"}, "top": {"eV_against_the_top_on_the_structures_mesh": 0.0, "parting_C5–H6_Å": 1.43, "forming_H6–O19_Å": 1.33, "bonded": "O to 1 Ir; C to 2 Ir (×3); C to 1 Ir; H to 1 Ir; O to 2 Ir"}, "after": {"eV_against_the_top_on_the_structures_mesh": -1.83, "parting_C5–H6_Å": 2.77, "forming_H6–O19_Å": 0.98, "bonded": "O to 1 Ir; C to 2 Ir (×3); C to 1 Ir; O to 2 Ir"}}, "at_the_top": {"bonds_to_the_slab_Å": {"O1–Ir(s)": [1.95], "C4–Ir(s)": [2.05, 2.13], "C5–Ir(s)": [2.46], "H7–Ir(s)": [1.8], "C11–Ir(s)": [2.11, 2.13], "C12–Ir(s)": [2.14, 2.18], "O19–Ir(s)": [2.0, 2.06]}, "own_bonds_Å": {"O1–C2": 1.42, "C2–C4": 1.52, "C4–C5": 1.48, "C5–H7": 1.18, "C5–C8": 1.54, "C8–C11": 1.55, "C11–C12": 1.48, "C12–C13": 1.54, "C2–C16": 1.55, "C13–C16": 1.56}, "bader_charge_e": -1.4, "bader_charges_e": {"O1": -0.92, "C2": 0.51, "C4": -0.2, "C5": -0.23, "C8": 0.05, "C11": -0.21, "C12": -0.2, "C13": 0.03, "C16": 0.04, "O19": -0.84}, "work_function_eV": {"clean": 5.53, "with_it": 5.1}, "d_band_centre_of_the_bonded_atoms_when_clean_eV": -2.06, "largest_move_of_a_slab_atom_Å": 0.16, "wavenumbers_cm-1": "1683i 132 142 192 210 244 297 306 322 341 363 378 397 451 463 491 522 541 580 643 657 699 743 795 811 840 886 894 936 950 1000 1010 1064 1087 1135 1153 1167 1206 1245 1258 1262 1269 1309 1327 1390 1394 1420 1438 1498 2077 2827 2890 2929 2942 2951 2984 3003", "structure_Å": "O1 0.00 0.00 1.86; C2 -0.67 -1.20 2.25; H3 -0.08 -1.59 3.12; C4 -0.63 -2.26 1.17; C5 -1.16 -3.59 1.53; H6 0.11 -3.99 2.03; H7 -0.88 -4.61 1.01; C8 -2.68 -3.71 1.80; H9 -2.94 -4.77 1.76; H10 -2.94 -3.34 2.80; C11 -3.52 -2.96 0.73; C12 -3.76 -1.51 0.76; C13 -3.31 -0.59 1.92; H14 -4.17 -0.53 2.62; H15 -3.23 0.42 1.50; C16 -2.08 -0.89 2.82; H17 -2.32 -1.69 3.53; H18 -1.94 0.02 3.44; O19 1.37 -4.01 1.62; Ir(s) 0.74 0.20 0.07; Ir(s) -1.07 -1.61 -0.73; Ir(s) 1.21 -2.57 0.15; Ir(s) -0.62 -4.35 -0.75; Ir(s) -3.03 -3.40 -1.30; Ir(s) -5.28 -3.87 0.01; Ir(s) -3.53 -0.74 -1.22; Ir(s) -5.79 -1.20 0.03; Ir(s) 1.81 -5.24 0.10"}}, "notes": ["Whatever has over nine atoms other than H is in a wider cell than the rest. Each energy is taken against its own cell's clean slab."], "run_times": ["a search for a fragment's poses with the learned potential PET-MAD (138 atoms): 1,268 s on 16 vCPUs (Intel Xeon).", "a search for a step's saddles with the learned potential PET-MAD (139 atoms): 3,876 s on 16 vCPUs (Intel Xeon).", "rev-vdW-DF2 search for a saddle and its ends in our DFT code, with the learned potential PET-MAD choosing the steps, 2 runs (139 atoms): 1,252 to 2,199 s each on 16 vCPUs (AMD EPYC).", "rev-vdW-DF2 relaxation of a slab in our DFT code (120 atoms): 117 s on 16 vCPUs (AMD EPYC).", "rev-vdW-DF2 single point on a slab in our DFT code, with a search for lower electronic states, 3 runs (120 to 139 atoms): 74 to 1,115 s each on 16 vCPUs (AMD EPYC, Intel Xeon).", "r²SCAN+rVV10 single point on a slab in our DFT code, with a search for lower electronic states, 2 runs (120 to 139 atoms): 294 to 611 s each on 16 vCPUs (AMD EPYC, Intel Xeon).", "optB88-vdW single point on a slab in our DFT code, with a search for lower electronic states, 2 runs (120 to 139 atoms): 106 to 117 s each on 16 vCPUs (AMD EPYC).", "RPBE single point on a slab in our DFT code, with a search for lower electronic states, 2 runs (120 to 139 atoms): 81 to 218 s each on 16 vCPUs (AMD EPYC, Intel Xeon).", "searches for saddles and their ends with a learned potential, and not DFT (139 atoms): 18 s on one shared H100.", "rev-vdW-DF2 force constants of an adsorbate by finite differences in our DFT code, 4 runs (139 atoms): 987 to 2,676 s each on 16 vCPUs (AMD EPYC, Intel Xeon)."]}